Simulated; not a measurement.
{"property": "the formation energy and dipole of a step, from a vicinal face", "crystal": "fcc Ni", "terrace": "(111)", "step": "the B step (close-packed, with a triangular microfacet)", "vicinal_face": "(331)", "PBEsol_sizes_ang": {"terraces' width": 4.95, "step's period": 2.45, "step's height": 2.0}, "series": ["The B step (close-packed, with a triangular microfacet) on Ni(111), by the terraces' width", "The B step (close-packed, with a triangular microfacet) between (111) terraces, on the (331) faces of fcc crystals, by the crystal"], "method": "Plane-wave PAW DFT in VASP 6.6.1, in r²SCAN+rVV10, PBEsol, RPBE and LDA, with the dataset Ni (made for PBE), a cutoff of 400 eV and 0.3 eV of first-order Methfessel–Paxton smearing, from which the energies are extrapolated to none. In rVV10, b is 11.95. PBEsol relaxed the atoms, keeping their symmetry, until no force passed 0.008 eV/Å, with rough real-space projectors and 57 k-points in the whole zone. Each method's energy is a single point on that structure, stretched to the method's own bulk lattice, on 297 k-points in PBEsol and as dense a mesh in the others. Each slab's energy includes a small correction for the truncation of its Ewald sum. The runs began ferromagnetic, with collinear spins. There is no spin–orbit, zero-point or thermal term. No reconstruction was tried, though some real faces and edges have one.", "definitions": "A vicinal face is a regular staircase of terraces and steps, each one layer high. The step's energy is the face's energy less that of its terraces, for each period or length of step, so it includes the steps' interaction at this spacing. The terraces' part is read from a straight line through the energies of relaxed flat slabs of 4 to 13 layers, whose single points have 2025 k-points, at as many Ni atoms for the area projected on the terrace. That fit, and the mean that gives the terrace's work function, weight the thicker slabs more. The dipole is the fall in the work function from the flat terrace's, times the face's area for each period of step and the vacuum's permittivity, and is positive with its positive end outward. Each slab was cut from the bulk crystal with a centre of inversion, so that its two faces are alike, and no atom is held. Lengths are in Å, and atoms are listed from the outermost in. Neighbours are those within 2.94 Å as cut. An atom's move and the mean change in its distances to them are from the slab as cut. Its d centre is the mean energy of its filled d states, relative to the Fermi level. Its moment is that within its PAW sphere.", "known_errors": "This method missed our check against 13 measured step energies, some of which are free energies at high temperature. r²SCAN+rVV10's median error was 17% (PBEsol 11%, LDA 14%, RPBE 41%), within our mark of 20%, but only 61% of clearly different pairs came in the right order, where we asked for 80%. Its eight values on Cu, Ag, Pt and Pb were all within 20%, and two on TiN(100) within 31%. On Nb(110) it was five times the measured value, whose surface probably held oxygen. Its dipoles were 28% under the measured one on Cu(111), and 76% under on Pt(111). In PBEsol tests, steps' energies on Cu(111), Cu(100), Ru(0001), Mo(110) and Ir(111) stayed within ±1.5% in slabs 16 to 24 Å thick. Al's were up to 17% higher at 18 Å than at 24 Å with a denser k-mesh and wider smearing, and their dipoles were up to 3.5 times as large, or of the other sign. From 24 to 36 Å, four of Al's then stayed within ±3%, though their dipoles still moved by 10 to 28%. One on Ir(110) varied by ±9% from 18 to 30 Å, one on Pb(100) by ±10% from 18 to 24 Å, and one on Pb(111) by ±13% from 18 to 36 Å. On wide terraces of Cu and Ag, a k-mesh 1.7 times as dense each way moved them by 1 to 3%. Relaxing in each method moved those on Cu, Ru, Mo and TiN(100) by at most 0.5%. None of 13 steps found a lower structure when shaken in a cell twice as long.", "step_energy_meV_per_period": {"r²SCAN+rVV10": 421, "PBEsol": 425, "RPBE": 337, "LDA": 454}, "step_energy_meV_per_ang": {"r²SCAN+rVV10": 171.7, "PBEsol": 173.7, "RPBE": 134.0, "LDA": 187.5}, "agreement": "The methods agree on its sign, and their range is 29% of their mean.", "changes_in_PBEsol's_energy_per_period_in_numerical_checks": {"a slab about 13 Å thick in place of 18": "-2 meV (0%)", "a k-mesh about 1.25 times as coarse each way": "+0 meV (0%)", "the two flat slabs of the nearest thicknesses in place of the line through all": "+0 meV (0%)"}, "vicinal_face's_surface_energy_J_per_m2": {"r²SCAN+rVV10": 2.764, "PBEsol": 2.652, "RPBE": 1.952, "LDA": 2.887}, "vicinal_face's_work_function_eV": {"r²SCAN+rVV10": 4.51, "PBEsol": 4.77, "RPBE": 4.43, "LDA": 5.06}, "step_dipole_debye_per_period": {"r²SCAN+rVV10": 0.157, "PBEsol": 0.156, "RPBE": 0.145, "LDA": 0.15}, "change_in_PBEsol's_dipole_on_the_thinner_slab": "-0.004 debye (2%)", "in_PBEsol": {"missing_neighbours_per_period_beyond_the_terraces'": 2.0, "estimate_from_the_terrace's_energy_and_square_roots_of_neighbour_counts_meV_per_period": 557, "fall_in_the_step's_energy_by_relaxation_meV_per_period": 50, "slab": {"face": "(331)", "atoms": {"Ni": 21}, "thickness_in_the_terrace's_layers": 9.0, "cell_ang": [[2.448, 0.0, 0.0], [1.224, 5.335, 0.0], [0.0, 0.0, 27.9]], "upper_face's_atoms_that_lack_neighbours": ["Ni at 1.22 3.62 21.79; 7 neighbours; moved by +0.00 -0.03 -0.11; bonds -1.8%; d centre -1.68 eV; 0.74 μB", "Ni at 2.45 1.67 21.09; 9 neighbours; moved by +0.00 -0.01 -0.01; bonds -0.8%; d centre -1.85 eV; 0.71 μB", "Ni at 2.45 5.07 20.34; 11 neighbours; moved by +0.00 +0.02 +0.03; bonds -0.3%; d centre -2.04 eV; 0.63 μB"]}}, "terrace's_surface_energy_J_per_m2": {"r²SCAN+rVV10": 2.426, "PBEsol": 2.298, "RPBE": 1.683, "LDA": 2.5}, "terrace's_work_function_eV": {"r²SCAN+rVV10": 4.96, "PBEsol": 5.21, "RPBE": 4.83, "LDA": 5.5}, "bulk_lattices_ang": {"r²SCAN+rVV10": {"a": 3.47}, "PBEsol": {"a": 3.462}, "RPBE": {"a": 3.554}, "LDA": {"a": 3.426}}, "bulk_moments_muB": {"r²SCAN+rVV10": 0.73, "PBEsol": 0.63, "RPBE": 0.66, "LDA": 0.6}, "run_times": ["r²SCAN+rVV10 fit of a bulk lattice, in VASP (1 atoms): 470 s on 16 vCPUs (AMD EPYC).", "PBEsol fit of a bulk lattice, in VASP (1 atoms): 123 s on 16 vCPUs (AMD EPYC).", "RPBE fit of a bulk lattice, in VASP (1 atoms): 62 s on 16 vCPUs (Intel Xeon).", "LDA fit of a bulk lattice, in VASP (1 atoms): 122 s on 16 vCPUs (AMD EPYC).", "PBEsol relaxation of a slab, in VASP, 12 runs (4 to 21 atoms): 81 to 776 s each on 16 vCPUs (AMD EPYC).", "r²SCAN+rVV10 single point of a slab, in VASP, 13 runs (4 to 21 atoms): 374 to 4,939 s each on 16 vCPUs (AMD EPYC, Intel Xeon).", "PBEsol single point of a slab, in VASP, 13 runs (4 to 21 atoms): 95 to 1,869 s each on 16 vCPUs (AMD EPYC, Intel Xeon).", "RPBE single point of a slab, in VASP, 11 runs (4 to 21 atoms): 90 to 1,719 s each on 16 vCPUs (AMD EPYC, Intel Xeon).", "LDA single point of a slab, in VASP, 13 runs (4 to 21 atoms): 121 to 2,387 s each on 16 vCPUs (AMD EPYC, Intel Xeon)."]}